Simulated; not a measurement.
{"formula": "CoPt9Ga2", "space_group": "P4/mmm", "property": "magnetic ground state among collinear orders", "method": {"name": "r²SCAN", "program": "dft", "known_error": "On metals of V to Ni other than oxides and halides in our tests, it told rightly whether a magnet has a net moment or is an antiferromagnet in 82 of 96, made strong magnets' net moments 14% too large on average, and gave moments to 13 of 22 that have no magnetic order. Its competing phases and elements may have used any of our builds. Put on one zero, their energies agreed within 0.13 meV per atom in nine of ten, but about one magnetic run in fifty ended in another state."}, "notes": ["The moments are spins alone, and a site's is that within a sphere whose radius is about 0.4 of its atom's shortest bond.", "A label such as Pt1 counts that element's sites, in the structure's order.", "The values with spin–orbit coupling rest on a further run, with no atom moved and the spins started along c. All the others leave it out.", "The polarisation is averaged over about 0.1 eV.", "Moments that are too large can reverse the polarisation's sign, as they do in iron.", "r²SCAN puts the magnetic metals Cr, Fe and Co too low in energy beside many of their compounds, so one that has been made can seem unstable, most of all where that element is among its competing phases.", "In our tests r²SCAN made most magnetic metals' net moments too large, a few by over half. A weak moment can be several times too large, and even a large one may not be real."], "caution": "Some of these results are doubtful; see the notes after them.", "values": {"magnetic_order": "ferromagnetic", "kind_of_order_is_decided_in_this_method": true, "net_moment_μB_per_formula_unit": 3.61, "magnetisation_T": 0.24, "site_moments_μB": {"Co": 2.41, "Pt1": 0.22, "Pt2": 0.07, "Pt3": 0.1, "Pt4": 0.19}, "spin_polarisation_at_fermi_level_percent": 9, "with_spin_orbit": {"sizes_of_spin_moments_μB": {"Co": 2.4, "Pt": {"from": 0.05, "to": 0.21}}, "net_spin_moment_μB_per_formula_unit": 3.42}, "without_it_on_the_same_k_points": {"sizes_of_spin_moments_μB": {"Co": 2.41, "Pt": {"from": 0.06, "to": 0.21}}, "net_spin_moment_μB_per_formula_unit": 3.53}, "list_of_orders": [{"order": "parallel spins", "energy_meV_per_magnetic_atom": 0}, {"order": "spins opposed in none of the Co–Co pairs at 3.89 Å and all at 11.71 Å", "energy_meV_per_magnetic_atom": 8.5}, {"order": "spins opposed in all of the Co–Co pairs at 3.89 Å and half at 11.71 Å", "energy_meV_per_magnetic_atom": 10.7}, {"order": "spins opposed in all of the Co–Co pairs at 3.89 Å and all at 11.71 Å", "energy_meV_per_magnetic_atom": 12.7}]}, "structure": {"cell": {"a": 3.894, "c": 11.711}, "sites": [["Co", "1a", 0, 0, 0], ["Pt", "1c", 0.5, 0.5, 0], ["Pt", "2e", 0, 0.5, 0.5], ["Pt", "2h", 0.5, 0.5, 0.3324], ["Pt", "4i", 0, 0.5, 0.1639], ["Ga", "2g", 0, 0, 0.3329]], "relaxed_in": "r²SCAN", "starting_structure": "a calculated one from the Alexandria database"}, "ground_state": {"method": "r²SCAN", "program": "dft", "energy_above_hull_meV_per_atom": 23}, "notes_on_the_results": {"notes": ["By their coarse meshes of k-points, the list's energies can be several meV off.", "This is the lowest state found from eight collinear starts. The list's distances and energies, per Co, are from rougher runs with fewer k-points, on the structure relaxed from parallel spins. With the full k-points, and relaxed only where that promised a gain, the best other state of short period lies 9.7 meV per Co higher. An order that turns over less often, as with two layers up and two down, or unevenly, as with one spin in four, lies closer to parallel spins, at +6.2 meV per Co with the full k-points, but isn't counted as the best other state. The list leaves out further states, from +16.6 up."]}}